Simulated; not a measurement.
{"formula": "Y2HfO5", "space_group": "Pnma", "property": "phonon spectrum", "method": {"name": "harmonic phonons by finite displacements in r²SCAN", "program": "The DFT code for the forces and phonopy 4.13 for the interpolation, with our own scripts for the force constants and sums", "known_error": "In our tests of r²SCAN on insulators without moments, the highest optical frequency at Γ, without any longitudinal shift, was typically 1.3% from the measured one (91 crystals) and the entropy at 298 K 1.2% (62), with nine in ten within about 6 and 4%, but one soft polar mode was 30% too low."}, "notes": ["The force constants are from frozen waves at 10 distinct wavevectors, on a superlattice that is at least 14 Å across.", "The LO–TO splitting is from Born charges and ε∞ found by perturbation theory with r²SCAN.", "The optical frequencies at Γ are without the shift of the longitudinal modes.", "The sums over the modes are given whether or not the crystal survives to each temperature, and leave out anharmonicity and thermal expansion.", "An instability between the calculated wavevectors could be missed, as could a weak one to a uniform strain.", "The Debye temperature is that of a Debye spectrum with the same mean frequency, and can lie far from the usual one, which rests on the sound waves.", "The dispersion's lines are in the reciprocal axes of the conventional cell, and run from Γ up to the wave that doubles the primitive cell. A point with * is interpolated, which is least sure for the lowest branches, and can make a real mode imaginary. At ζ = 0 the longitudinal modes have their shift for that direction. Only the lowest and the highest modes are listed, and … stands for the rest.", "Wavevectors q are in the reciprocal axes of the conventional cell.", "The values leave out spin–orbit coupling.", "The remaining notes are on the crystal's structure and ground state.", "The gap in r²SCAN is typically 20 to 30% too narrow, by our tests."], "caution": "The crystal's structure or ground state is in some doubt; see the notes after the results.", "values": {"has_imaginary_modes": false, "highest_frequency_cm-1": 853, "optical_frequencies_at_gamma_cm-1": [60, 65, 67, 82, 83, 93, 95, 96, 96, 102, 103, 110, 111, 115, 118, 128, 128, 134, 135, 136, 136, 139, 141, 145, 149, 153, 162, 169, 171, 183, 198, 218, 222, 234, 236, 246, 247, 255, 259, 265, 266, 268, 274, 297, 299, 304, 304, 309, 309, 312, 320, 322, 330, 349, 351, 355, 361, 363, 367, 369, 374, 385, 402, 416, 416, 424, 434, 441, 446, 453, 456, 473, 496, 500, 508, 513, 523, 525, 531, 566, 582, 591, 618, 637, 646, 646, 646, 666, 676, 689, 694, 752, 752], "highest_longitudinal_frequency_at_gamma_cm-1": 771, "frequencies_at_zone_boundary_cm-1": {"q = (0, 0, 1/2)": [34, 34, 38, 38, 64, 64, 84, 84, 88, 88, 94, 94, 102, 102, 108, 108, 120, 120, 130, 130, 131, 131, 136, 136, 138, 138, 148, 148, 164, 164, 175, 175, 195, 195, 219, 219, 240, 240, 247, 247, 254, 254, 266, 266, 283, 283, 290, 290, 305, 305, 305, 305, 322, 322, 342, 342, 350, 350, 361, 361, 363, 363, 373, 373, 414, 414, 416, 416, 438, 438, 446, 446, 467, 467, 498, 498, 511, 511, 525, 525, 534, 534, 587, 587, 618, 618, 645, 645, 646, 646, 679, 679, 692, 692, 752, 752], "q = (0, 1/2, 0)": [40, 40, 53, 53, 99, 99, 106, 106, 116, 116, 123, 123, 127, 127, 136, 136, 147, 147, 150, 150, 154, 154, 170, 170, 176, 176, 188, 188, 195, 195, 213, 213, 214, 214, 219, 219, 236, 236, 260, 260, 270, 270, 280, 280, 291, 291, 291, 291, 313, 313, 318, 318, 337, 337, 343, 343, 356, 356, 367, 367, 378, 378, 400, 400, 410, 410, 414, 414, 422, 422, 476, 476, 482, 482, 487, 487, 490, 490, 500, 500, 501, 501, 525, 525, 543, 543, 584, 584, 600, 600, 605, 605, 852, 852, 853, 853], "q = (0, 1/2, 1/2)": [44, 44, 51, 51, 99, 99, 105, 105, 115, 115, 122, 122, 131, 131, 132, 132, 147, 147, 148, 148, 156, 156, 169, 169, 178, 178, 188, 188, 197, 197, 213, 213, 213, 213, 220, 220, 233, 233, 261, 261, 268, 268, 283, 283, 284, 284, 300, 300, 312, 312, 316, 316, 337, 337, 340, 340, 359, 359, 365, 365, 379, 379, 403, 403, 407, 407, 415, 415, 421, 421, 476, 476, 482, 482, 487, 487, 491, 491, 494, 494, 505, 505, 524, 524, 543, 543, 584, 584, 600, 600, 605, 605, 852, 852, 853, 853], "q = (1/2, 1/2, 1/2)": [50, 50, 50, 50, 103, 103, 103, 103, 117, 117, 117, 117, 131, 131, 131, 131, 151, 151, 151, 151, 167, 167, 167, 167, 185, 185, 185, 185, 213, 213, 213, 213, 217, 217, 217, 217, 242, 242, 242, 242, 257, 257, 257, 257, 306, 306, 306, 306, 314, 314, 314, 314, 349, 349, 349, 349, 372, 372, 372, 372, 390, 390, 390, 390, 404, 404, 404, 404, 411, 411, 411, 411, 469, 469, 469, 469, 518, 518, 518, 518, 532, 532, 532, 532, 576, 576, 576, 576, 591, 591, 591, 591, 852, 852, 852, 852], "q = (1/2, 1/2, 0)": [50, 50, 50, 50, 104, 104, 104, 104, 116, 116, 116, 116, 130, 130, 130, 130, 153, 153, 153, 153, 164, 164, 164, 164, 188, 188, 188, 188, 210, 210, 210, 210, 220, 220, 220, 220, 240, 240, 240, 240, 258, 258, 258, 258, 306, 306, 306, 306, 315, 315, 315, 315, 348, 348, 348, 348, 371, 371, 371, 371, 393, 393, 393, 393, 402, 402, 402, 402, 411, 411, 411, 411, 469, 469, 469, 469, 518, 518, 518, 518, 532, 532, 532, 532, 576, 576, 576, 576, 591, 591, 591, 591, 852, 852, 852, 852], "q = (1/2, 0, 0)": [66, 66, 70, 70, 75, 75, 81, 81, 86, 86, 96, 96, 100, 100, 108, 108, 120, 120, 130, 130, 136, 136, 143, 143, 146, 146, 157, 157, 174, 174, 189, 189, 198, 198, 204, 204, 224, 224, 249, 249, 251, 251, 264, 264, 273, 273, 298, 298, 320, 320, 330, 330, 331, 331, 342, 342, 344, 344, 358, 358, 373, 373, 383, 383, 396, 396, 407, 407, 414, 414, 429, 429, 456, 456, 489, 489, 514, 514, 524, 524, 562, 562, 579, 579, 622, 622, 646, 646, 653, 653, 678, 678, 692, 692, 752, 752], "q = (1/2, 0, 1/2)": [68, 68, 71, 71, 74, 74, 82, 82, 87, 87, 95, 95, 100, 100, 108, 108, 119, 119, 125, 125, 138, 138, 143, 143, 146, 146, 159, 159, 178, 178, 180, 180, 201, 201, 204, 204, 222, 222, 250, 250, 251, 251, 264, 264, 276, 276, 297, 297, 319, 319, 320, 320, 331, 331, 342, 342, 357, 357, 358, 358, 373, 373, 379, 379, 392, 392, 411, 411, 414, 414, 429, 429, 456, 456, 489, 489, 514, 514, 524, 524, 564, 564, 576, 576, 624, 624, 646, 646, 650, 650, 679, 679, 692, 692, 752, 752]}, "dispersion_cm-1": {"(ζ, 0, 0)": {"ζ = 0": [0, 0, 0, 60, 65, 67, 82, 83, 93, 95, 96, 96, 101, 103, 110, 111, 118, 119, "…", 666, 685, 689, 694, 752, 752], "ζ = 1/4*": [35, 39, 62, 71, 73, 74, 80, 83, 87, 91, 93, 95, 97, 103, 106, "…", 671, 682, 691, 692, 752, 752], "ζ = 1/2": [66, 66, 70, 70, 75, 75, 81, 81, 86, 86, 96, 96, 100, 100, 108, 108, 120, 120, 130, 130, 136, 136, 143, 143, 146, 146, 157, 157, 174, 174, "…", 647, 647, 653, 653, 678, 678, 692, 692, 752, 752]}, "(0, ζ, 0)": {"ζ = 0": [0, 0, 0, 60, 65, 67, 82, 83, 93, 95, 96, 96, 101, 103, 111, 115, 115, 118, "…", 676, 689, 694, 752, 752, 771], "ζ = 1/4*": [39, 50, 63, 77, 81, 81, 82, 92, 104, 106, 108, 115, 118, 119, 129, "…", 641, 815, 824, 826, 828], "ζ = 1/2": [41, 41, 53, 53, 99, 99, 106, 106, 116, 116, 123, 123, 127, 127, 136, 136, 147, 147, 150, 150, 154, 154, 170, 170, 176, 176, 188, 188, 195, 195, "…", 584, 584, 600, 600, 605, 605, 852, 852, 853, 853]}, "(0, 0, ζ)": {"ζ = 0": [0, 0, 0, 60, 65, 67, 82, 83, 95, 95, 96, 96, 101, 103, 110, 111, 115, 118, "…", 676, 683, 689, 694, 752, 752], "ζ = 1/4*": [17, 19, 33, 49, 55, 75, 83, 86, 89, 94, 95, 97, 100, 101, 108, "…", 677, 682, 690, 694, 752, 752], "ζ = 1/2": [34, 34, 38, 38, 64, 64, 84, 84, 88, 88, 94, 94, 102, 102, 108, 108, 120, 120, 130, 130, 131, 131, 136, 136, 138, 138, 148, 148, 164, 164, "…", 645, 645, 646, 646, 679, 679, 692, 692, 752, 752]}}, "density_of_states": {"bin_width_cm-1": 50, "percent_of_modes": [2, 7, 14, 10, 9, 8, 9, 9, 6, 5, 7, 5, 3, 2, 0, 1, 2, 1]}, "mean_frequency_cm-1": 325, "mean_frequency_by_element_cm-1": {"Y": 175, "Hf": 170, "O": 417}, "debye_temperature_of_the_mean_frequency_K": 624, "widest_gap_cm-1": 0, "zero_point_energy_meV_per_atom": 60.5, "vibrational_free_energy_meV_per_atom": {"50 K": 60, "100 K": 58, "200 K": 48, "298 K": 29, "600 K": -65, "1000 K": -245}, "vibrational_entropy_J_per_K_mol_atoms": {"50 K": 1.7, "100 K": 5.8, "200 K": 14.5, "298 K": 21.7, "600 K": 37.0, "1000 K": 49.2}, "isochoric_heat_capacity_J_per_K_mol_atoms": {"50 K": 3.5, "100 K": 8.9, "200 K": 16.2, "298 K": 19.8, "600 K": 23.4, "1000 K": 24.3}, "isochoric_specific_heat_at_298_K_J_per_g_K": 0.364, "mean_on_site_force_constant_N_per_m": {"Y": 205, "Hf": 444, "O": 192}, "rms_displacement_along_one_axis_at_298_K_Å": {"Y": 0.08, "Hf": 0.06, "O": 0.097}, "rms_displacement_along_one_axis_at_0_K_Å": {"Y": 0.038, "Hf": 0.028, "O": 0.058}, "rms_displacement_by_axis_at_298_K_Å": {"Y": {"a": 0.091, "b": 0.07, "c": 0.08}, "Hf": {"a": 0.063, "b": 0.053, "c": 0.062}, "O": {"a": 0.104, "b": 0.087, "c": 0.098}}}, "structure": {"cell": {"a": 7.484, "b": 3.73, "c": 15.696}, "sites": [["Y", "4c", 0.0967, 0.25, 0.0887], ["Y", "4c", 0.1374, 0.25, 0.7406], ["Hf", "4c", 0.1266, 0.25, 0.4285], ["O", "4c", 0.3033, 0.25, 0.3309], ["O", "4c", 0.3591, 0.25, 0.5041], ["O", "4c", 0.4077, 0.25, 0.1545], ["O", "4c", 0.3986, 0.25, 0.6795], ["O", "4c", 0.4051, 0.25, 0.9688]], "relaxed_in": "r²SCAN", "starting_structure": "a calculated one from the Materials Project"}, "ground_state": {"method": "r²SCAN", "program": "dft", "energy_above_hull_meV_per_atom": 33, "magnetic_order": "none"}, "notes_on_the_results": {"notes": ["The zone's boundary is listed only where a wave doubles the cell. The softest mode there has 41% of its kinetic energy on Y, 40% on Hf and 18% on O, and moves the atoms mostly along a.", "The spectrum has no gap wider than 6 cm⁻¹.", "The remaining notes are on the crystal's structure and ground state.", "Learned potentials relaxed some other structures of this formula and put them higher, and DFT didn't calculate them, so one may still be lower."]}, "run_times": {"this_property": ["r²SCAN single point (32 atoms, 48 k-points): 70 s on 4 vCPUs (Intel Xeon).", "r²SCAN single point, 177 runs: from 17 s (32 atoms, 48 k-points) to 3.9 min (128 atoms, 12 k-points) on 16 vCPUs, summing to 4.0 h.", "r²SCAN DFPT permittivity and Born charges with their ground state (32 atoms, 24 k-points, further k-points of its own for the field's response): 29 s on 16 vCPUs (AMD EPYC).", "phonopy, phonon spectrum and thermal properties from given force constants (32 atoms): 12 s on 4 vCPUs (Intel Xeon).", "phonopy, phonon density of states from given force constants (32 atoms): 3 s on 4 vCPUs (Intel Xeon).", "phonopy, phonon dispersion from given force constants (32 atoms): 4 s on 4 vCPUs (Intel Xeon).", "Together these used 63 vCPU-hours."]}}